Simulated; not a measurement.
{"formula": "InPaGe2O8", "space_group": "I-4m2", "property": "electric field gradients and quadrupole couplings", "method": {"name": "r²SCAN", "program": "dft", "known_error": "In our tests on 74 crystals, 83 quadrupole couplings of various elements lay typically 10% from the measured ones, and within 25% four times in five, though small ones can be far off."}, "notes": ["The gradients are for atoms at rest. Vzz is the tensor's principal value of largest size. A coupling is the size of eQVzz/h, for the isotope's tabulated quadrupole moment Q (Stone, IAEA, INDC(NDS)-0833, 2021). A site's number counts its element's sites in the structure's order. The gradients are calculated with harder PAW data than usual, which can change the gradients at elements other than Pa by about a tenth.", "Spin–orbit coupling is left out, which can move the gradients at and beside In and Pa. In our tests it moved some heavy elements' by next to nothing, and Bi's in Bi₂Se₃ by over half.", "The remaining notes are on the crystal's structure and ground state.", "Few compounds of Pa have been made, so a missing competing phase is likelier than usual.", "Where empty 5f levels set the gap, that in r²SCAN can be far narrower than a hybrid functional's, and we haven't tested it against measurement.", "With spin–orbit coupling a gap in r²SCAN is usually too narrow, so it needn't be nearer the real one than the gap without."], "values": {"sites": {"In": {"Vzz_1e21_V_per_m2": 7.69, "asymmetry": 0.0, "isotope": "115In", "quadrupole_coupling_size_MHz": 144, "highest_NQR_line_MHz": 23.9}, "Pa": {"Vzz_1e21_V_per_m2": 11.9, "asymmetry": 0.0, "Vzz_axis": "along c"}, "Ge1": {"Vzz_1e21_V_per_m2": -6.09, "asymmetry": 0.0, "isotope": "73Ge", "quadrupole_coupling_size_MHz": 28.8, "highest_NQR_line_MHz": 4.81}, "Ge2": {"Vzz_1e21_V_per_m2": -5.84, "asymmetry": 0.0, "isotope": "73Ge", "quadrupole_coupling_size_MHz": 27.7, "highest_NQR_line_MHz": 4.62}, "O1": {"Vzz_1e21_V_per_m2": 8.48, "asymmetry": 0.33, "isotope": "17O", "quadrupole_coupling_size_MHz": 5.25, "highest_NQR_line_MHz": 1.54}, "O2": {"Vzz_1e21_V_per_m2": 9.24, "asymmetry": 0.5, "isotope": "17O", "quadrupole_coupling_size_MHz": 5.72, "highest_NQR_line_MHz": 1.64}}}, "structure": {"cell": {"a": 6.887, "c": 6.442}, "sites": [["In", "2a", 0, 0, 0], ["Pa", "2c", 0, 0.5, 0.25], ["Ge", "2b", 0, 0, 0.5], ["Ge", "2d", 0, 0.5, 0.75], ["O", "8i", 0.1872, 0, 0.6821], ["O", "8i", 0.3133, 0, 0.0635]], "relaxed_in": "r²SCAN", "starting_structure": "a calculated one from the Alexandria database"}, "ground_state": {"method": "r²SCAN", "program": "dft", "energy_above_hull_meV_per_atom": 47, "magnetic_order": "none"}, "run_times": {"this_property": ["r²SCAN single point with electric field gradients (12 atoms, 256 k-points, 800 eV cutoff): 33 s on 4 vCPUs (Intel Xeon)."]}}